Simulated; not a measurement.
{"material": "amorphous SiO₂/largely crystalline HfO₂ with an oxide layer of 75% La and 25% Hg", "family": "dipole layers between amorphous silica and largely crystalline hafnia", "design": {"dopant": "La", "codopant": "Hg", "share": 25}, "added_cations_1e14_per_cm2": {"Hg": 1.81, "La": 5.44}, "method": "Learned potentials made this structure. NEP89 quenched the two films, and PET-MAD relaxed them, and then, with every mass set to 25 u, melted the middle of the stack at 5000 K, held it at 3200 K for 4.5 ps, cooled it to 1400 K in 9 ps and then to 100 K, and relaxed it. r²SCAN at 500 eV (PAW, Γ point, dipole correction) then relaxed it for up to 12 steps, towards 0.12 eV/Å. Atoms tagged 0 stayed where the potentials put them, and those tagged 2 moved as one body. The undoped stacks' and crystalline oxides' values were calculated beforehand in the DFT code, with the same PAW files. A threshold shift is the vacuum step of a blank, which is the same stack with a layer of HfO₂, less this stack's.", "check_against_measurements": "This method missed its check: for six elements, differences between mean shifts were 0.32 V off, where 0.25 was allowed and predicting no change gives 0.44. That supports a large change's direction, and not its size. The other quantities are unchecked. No measured shift was compared for Hg.", "limits": "There is no silicon channel, gate metal or fixed charge, and the layer was put at the interface by hand. The potentials have no explicit long-range electrostatics. PET-MAD's energies favour large dipoles more than r²SCAN's do, so it probably exaggerates differences between layers. The slab's free faces can set its gap. The melt's height is fixed by an assumed volume for each oxide, which the added thickness mostly repeats.", "note": "This is one small glass. Its step scatters from glass to glass by 0.6 to 1.2 V, depending on the layer, so only the mean of many is a prediction. A state's shares are as the DFT code divides it among the atoms, and another division would give other shares.", "zero_of_the_shifts": "The blank only adds HfO₂ to HfO₂, which should shift nothing, yet its vacuum step lies 0.26 ± 0.05 V from that of the stack with no layer, for an unknown cause. So the zero of these shifts is unsure by about that much, and those from the blank were mostly more negative than the measured ones.", "threshold_shift_of_all_cells_V": {"mean": -0.756, "standard_error": 0.068, "cells": 102, "mean_from_the_stack_with_no_layer": -0.483}, "r2SCAN": {"vacuum_step_hafnia_less_silica_eV": -0.976, "slab_gap_eV": 0.551, "highest_filled_state_shares": {"O": 0.95, "Si": 0.02, "Hf": 0.01, "La": 0.02, "Hg": 0.0}, "lowest_empty_state_shares": {"O": 0.52, "Si": 0.01, "Hf": 0.01, "La": 0.01, "Hg": 0.45}, "threshold_shift_V": 0.202, "largest_force_left_eV_per_angstrom": 0.36, "dopants": {"Hg": {"effective_coordination_number": 1.78, "oxygen_bond_angstrom": 2.047, "share_of_its_oxygens_on_Si": 0.5, "share_of_its_oxygens_on_Hf": 0.5}, "La": {"effective_coordination_number": 5.25, "oxygen_bond_angstrom": 2.389, "share_of_its_oxygens_on_Si": 0.61, "share_of_its_oxygens_on_Hf": 0.43}}, "Si_O_Si_bridges": 40, "oxygens_on_one_Si": 16, "O_O_bonds": 0}, "structure_from_the_learned_potentials": {"cell_angstrom": [10.5, 10.5, 30.0], "elements": "O O O O O O Si O O O O Si O Si O O O O O O Si Si O O O Si O O Si Si O O Si O O O Si Si O O O Si O Si O Si O O O O O Si Si Si O O Si Si O Si O Si O Si O O O Si O O O Si O O O Hf O O O Hf Hf Hf O O O Hf Hf O O O O O O O O O O O Hf O O Hf O Hf O Hf O O Hf Hf O O Hf O O Hf Hf Hf O O O O O Hf Hf Hf O O O O O O Hf O O O Hf Hf O O Hf Hf O O O La O O La La Hg O Hg La O La O O O O O La O", "tags": "1000110101101101010001000110101111010011010010111001100011011011001000101211222212112122121222211111122121122121211221122221211112122112111222121111111111111111111", "positions_angstrom": [[1.87, 4.132, 14.432], [0.661, 9.747, 8.422], [6.392, 0.08, 6.157], [7.056, 6.276, 8.047], [7.312, 2.153, 11.981], [6.846, 4.569, 10.284], [3.548, 4.322, 8.669], [9.041, 9.9, 13.853], [1.014, 5.761, 5.799], [1.615, 9.522, 10.937], [3.998, 1.46, 17.168], [2.032, 4.522, 6.098], [3.521, 7.649, 11.164], [8.662, 1.869, 11.25], [0.21, 8.219, 6.304], [9.893, 2.86, 11.689], [8.786, 9.761, 7.147], [3.702, 5.376, 9.889], [6.623, 9.384, 8.572], [3.448, 2.837, 9.316], [7.683, 5.137, 8.978], [3.998, 0.176, 16.123], [4.848, 4.446, 7.7], [6.923, 8.059, 6.222], [3.56, 4.6, 5.446], [10.413, 5.736, 9.675], [8.806, 4.236, 14.98], [0.083, 6.417, 8.211], [1.481, 10.488, 9.665], [8.781, 2.547, 8.172], [9.2, 0.35, 11.408], [3.356, 5.32, 12.566], [2.899, 9.071, 11.9], [5.107, 0.032, 15.02], [0.452, 0.403, 6.044], [1.951, 3.275, 11.841], [10.4, 6.648, 6.6], [6.131, 1.59, 6.725], [0.545, 4.232, 9.799], [9.422, 1.348, 19.035], [1.228, 3.154, 5.649], [2.79, 3.848, 13.128], [7.602, 1.926, 7.284], [0.953, 1.858, 6.61], [0.28, 6.56, 11.027], [5.069, 4.354, 6.093], [8.822, 5.899, 9.796], [8.781, 8.356, 11.53], [6.877, 9.849, 12.265], [2.431, 1.623, 7.22], [10.278, 2.245, 7.664], [0.76, 2.95, 10.834], [6.905, 5.241, 11.822], [3.51, 1.493, 8.412], [5.62, 2.829, 5.773], [5.017, 1.381, 7.878], [8.494, 9.753, 12.38], [7.216, 4.126, 14.679], [8.871, 6.285, 6.114], [3.984, 6.103, 11.326], [0.991, 1.513, 10.051], [7.275, 6.494, 6.455], [6.554, 4.439, 13.185], [9.55, 7.03, 12.052], [2.263, 4.556, 7.71], [8.531, 4.134, 8.04], [8.548, 2.057, 9.642], [10.399, 9.663, 6.977], [6.222, 5.468, 5.7], [3.064, 0.186, 9.221], [2.34, 8.827, 13.347], [7.186, 9.444, 7.036], [7.22, 9.028, 19.941], [3.993, 10.233, 24.541], [2.352, 6.639, 18.896], [9.254, 7.84, 20.32], [9.229, 2.586, 22.54], [7.489, 7.793, 24.496], [7.495, 10.235, 24.544], [5.74, 3.834, 24.124], [5.726, 2.691, 20.341], [7.492, 1.175, 23.019], [2.453, 4.064, 18.788], [2.454, 0.286, 15.591], [3.991, 2.54, 24.491], [0.464, 0.032, 19.462], [3.995, 6.42, 23.018], [9.242, 0.056, 22.73], [8.482, 3.346, 17.936], [3.99, 4.983, 24.549], [9.412, 9.333, 18.899], [2.235, 2.58, 22.539], [0.496, 4.98, 24.554], [9.237, 7.834, 22.538], [5.744, 0.057, 22.727], [7.443, 3.882, 20.394], [6.559, 5.141, 15.794], [5.469, 6.652, 18.819], [2.207, 2.781, 20.415], [7.523, 6.717, 20.913], [9.403, 6.454, 18.822], [5.745, 9.085, 24.116], [5.738, 2.583, 22.536], [4.0, 5.257, 19.365], [7.49, 4.984, 24.553], [9.102, 2.8, 20.388], [5.765, 1.005, 19.14], [0.486, 2.538, 24.494], [9.239, 3.834, 24.128], [5.74, 7.831, 20.417], [5.744, 5.304, 22.734], [3.831, 1.407, 20.788], [7.492, 6.423, 23.024], [3.941, 6.63, 20.948], [4.155, 9.118, 20.253], [2.246, 9.082, 24.117], [0.496, 6.417, 23.021], [7.704, 0.216, 18.96], [3.99, 3.912, 20.854], [2.251, 7.829, 22.532], [7.485, 2.541, 24.497], [3.999, 7.79, 24.489], [9.244, 5.308, 22.742], [2.261, 8.05, 20.406], [3.992, 1.171, 23.016], [0.68, 5.418, 18.878], [0.546, 6.651, 20.83], [7.569, 1.365, 20.873], [0.313, 3.915, 20.204], [0.501, 7.788, 24.488], [3.95, 2.854, 13.515], [2.244, 5.302, 22.731], [9.243, 9.086, 24.122], [7.734, 0.539, 17.04], [0.547, 4.637, 17.095], [0.494, 10.229, 24.547], [8.584, 2.16, 16.365], [3.807, 0.254, 18.928], [10.428, 1.589, 16.01], [2.24, 0.054, 22.728], [0.491, 1.17, 23.021], [2.242, 3.833, 24.124], [0.543, 1.448, 20.98], [5.745, 7.832, 22.532], [5.403, 3.937, 18.735], [5.869, 8.824, 10.57], [2.064, 9.425, 18.882], [4.202, 10.025, 11.721], [0.18, 5.657, 15.053], [0.605, 9.517, 14.718], [2.812, 7.787, 16.66], [5.632, 6.319, 11.58], [4.669, 6.136, 15.858], [5.582, 1.26, 13.246], [10.231, 7.273, 13.463], [1.909, 2.586, 16.51], [4.187, 9.482, 17.28], [2.007, 1.439, 18.872], [8.306, 5.94, 12.228], [0.498, 9.132, 20.878], [6.98, 2.557, 15.043], [7.363, 5.244, 18.272], [0.784, 7.69, 16.108]]}, "structure_after_r2SCAN": {"cell_angstrom": [10.5, 10.5, 30.0], "elements": "O O O O O O Si O O O O Si O Si O O O O O O Si Si O O O Si O O Si Si O O Si O O O Si Si O O O Si O Si O Si O O O O O Si Si Si O O Si Si O Si O Si O Si O O O Si O O O Si O O O Hf O O O Hf Hf Hf O O O Hf Hf O O O O O O O O O O O Hf O O Hf O Hf O Hf O O Hf Hf O O Hf O O Hf Hf Hf O O O O O Hf Hf Hf O O O O O O Hf O O O Hf Hf O O Hf Hf O O O La O O La La Hg O Hg La O La O O O O O La O", "tags": "1000110101101101010001000110101111010011010010111001100011011011001000101211222212112122121222211111122121122121211221122221211112122112111222121111111111111111111", "positions_angstrom": [[1.854, 3.85, 14.398], [0.661, 9.747, 8.422], [6.392, 0.08, 6.157], [7.056, 6.276, 8.047], [7.328, 2.043, 12.032], [6.78, 4.56, 10.232], [3.548, 4.322, 8.669], [8.752, 9.794, 13.682], [1.014, 5.761, 5.799], [1.519, 9.454, 10.882], [3.9, 0.903, 16.979], [2.032, 4.522, 6.098], [3.309, 7.507, 11.243], [8.661, 1.815, 11.247], [0.21, 8.219, 6.304], [9.905, 2.782, 11.726], [8.786, 9.761, 7.147], [3.644, 5.354, 9.908], [6.623, 9.384, 8.572], [3.448, 2.837, 9.316], [7.683, 5.137, 8.978], [3.833, -0.313, 15.897], [4.848, 4.446, 7.7], [6.923, 8.059, 6.222], [3.56, 4.6, 5.446], [10.407, 5.695, 9.662], [8.408, 4.131, 15.001], [0.083, 6.417, 8.211], [1.467, 10.472, 9.65], [8.781, 2.547, 8.172], [9.187, 0.281, 11.297], [3.374, 5.166, 12.64], [2.697, 8.941, 11.911], [4.834, -0.423, 14.707], [0.452, 0.403, 6.044], [1.948, 3.229, 11.774], [10.4, 6.648, 6.6], [6.131, 1.59, 6.725], [0.494, 4.173, 9.763], [9.275, 0.746, 18.783], [1.228, 3.154, 5.649], [2.796, 3.657, 13.089], [7.602, 1.926, 7.284], [0.953, 1.858, 6.61], [0.255, 6.414, 11.091], [5.069, 4.354, 6.093], [8.817, 5.879, 9.812], [8.838, 8.252, 11.422], [6.786, 9.723, 11.876], [2.431, 1.623, 7.22], [10.278, 2.245, 7.664], [0.731, 2.907, 10.799], [6.783, 5.191, 11.771], [3.51, 1.493, 8.412], [5.62, 2.829, 5.773], [5.017, 1.381, 7.878], [8.386, 9.65, 12.14], [6.875, 3.878, 14.56], [8.871, 6.285, 6.114], [3.889, 6.009, 11.379], [0.974, 1.487, 10.019], [7.275, 6.494, 6.455], [6.353, 4.323, 13.068], [9.46, 6.901, 12.026], [2.263, 4.556, 7.71], [8.531, 4.134, 8.04], [8.536, 2.109, 9.66], [10.399, 9.663, 6.977], [6.222, 5.468, 5.7], [3.064, 0.186, 9.221], [2.04, 8.682, 13.313], [7.186, 9.444, 7.036], [7.03, 8.423, 19.646], [3.82, 9.601, 24.297], [2.194, 6.038, 18.642], [9.077, 7.241, 20.074], [9.057, 1.954, 22.295], [7.317, 7.161, 24.251], [7.322, 9.604, 24.3], [5.568, 3.202, 23.879], [5.587, 2.099, 20.131], [7.319, 0.543, 22.774], [2.277, 3.462, 18.538], [2.22, -0.31, 15.613], [3.818, 1.908, 24.246], [0.299, -0.564, 19.22], [3.823, 5.788, 22.773], [9.07, -0.576, 22.486], [8.277, 2.752, 17.709], [3.817, 4.351, 24.305], [9.245, 8.738, 18.645], [2.063, 1.948, 22.294], [0.323, 4.348, 24.309], [9.065, 7.202, 22.294], [5.572, -0.575, 22.482], [7.296, 3.27, 20.193], [6.05, 4.812, 15.677], [5.24, 6.074, 18.534], [2.013, 2.185, 20.199], [7.339, 6.103, 20.614], [9.251, 5.882, 18.579], [5.572, 8.453, 23.872], [5.565, 1.951, 22.291], [3.824, 4.635, 19.153], [7.318, 4.353, 24.309], [8.951, 2.171, 20.18], [5.606, 0.407, 18.918], [0.313, 1.906, 24.25], [9.067, 3.203, 23.884], [5.566, 7.228, 20.174], [5.571, 4.672, 22.489], [3.655, 0.79, 20.541], [7.32, 5.791, 22.779], [3.774, 6.028, 20.699], [3.969, 8.518, 19.973], [2.073, 8.45, 23.872], [0.323, 5.785, 22.777], [7.544, -0.371, 18.706], [3.798, 3.292, 20.631], [2.079, 7.197, 22.287], [7.312, 1.91, 24.252], [3.827, 7.159, 24.245], [9.071, 4.676, 22.497], [2.095, 7.416, 20.176], [3.819, 0.539, 22.772], [0.516, 4.841, 18.656], [0.386, 6.039, 20.57], [7.414, 0.742, 20.607], [0.149, 3.305, 19.952], [0.328, 7.156, 24.244], [3.926, 2.617, 13.431], [2.071, 4.67, 22.487], [9.07, 8.454, 23.877], [7.547, 0.012, 16.778], [0.34, 4.084, 16.855], [0.321, 9.597, 24.302], [8.32, 1.66, 16.103], [3.674, -0.287, 18.768], [10.203, 1.171, 15.7], [2.068, -0.578, 22.483], [0.318, 0.538, 22.776], [2.069, 3.202, 23.879], [0.37, 0.838, 20.732], [5.572, 7.2, 22.287], [5.246, 3.341, 18.542], [5.542, 8.733, 10.345], [1.902, 8.803, 18.562], [4.006, 9.883, 11.742], [-0.027, 5.182, 14.848], [0.237, 9.187, 14.634], [2.546, 7.67, 16.589], [5.527, 6.291, 11.562], [4.417, 6.036, 15.691], [5.495, 0.994, 13.065], [10.027, 7.077, 13.512], [1.711, 2.102, 16.368], [4.152, 8.898, 16.992], [1.846, 0.838, 18.644], [8.182, 5.853, 12.219], [0.357, 8.525, 20.608], [6.711, 2.288, 14.88], [7.2, 4.679, 18.131], [0.747, 7.109, 16.036]]}, "run_times": ["melt and quench of 2 cells with the learned potential PET-MAD, 64 runs (163 atoms): 2,840 to 6,545 s each on 4 vCPUs (AMD EPYC, Intel Xeon).", "r²SCAN relaxation, 112 runs (163 atoms): 130 to 1,193 s each on 16 vCPUs (AMD EPYC, Intel Xeon).", "HSE06 single point, 4 runs (163 atoms): 837 to 1,008 s each on 16 vCPUs (Intel Xeon)."]}